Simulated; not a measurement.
{"subject": "A step of wet etching: the Si–N bond of Si(NH₂)(OH)₂–N(SiH₃)₂, attacked in water by water, helped by H₃PO₄, with 3 further water molecules", "context": "The cluster is a free molecule that stands for one site of silicon nitride, with no lattice to hold it. The etchant is met in hot phosphoric acid. Clusters and etchants are crossed systematically, so this needn't be a workable etch, and one step's rate isn't a film's etch rate.", "cluster_smiles": "N[Si:1](O)(O)[N:2]([SiH3])[SiH3]", "etchant_smiles": "[OH2:3].OP(O)(O)=O", "numbered_atoms": "1 is the centre, 2 leaves it, and 3 or an atom like it attacks. Protons on N, O, S and halogens are free to move, so the names are of the starting forms.", "total_charge": 0, "method": {"search": "A learned potential (OrbMol-v2), with a correction for the solvent that we fitted to DFT, searched at random for the complexes, intermediates and saddles, with protons passing directly or by way of the other molecules. It kept only paths on which the named etchant breaks the named bond, though a water may bind the centre too, and which leave the cluster's other bonds whole. So an attack by another of the molecules, on another bond or on a capping group may be faster. Most of that search ran on a quicker network that we taught to copy the potential, which then refined the lowest. All structures are closed shells, so no path by way of radicals, or of the solid's own electrons and holes, was searched.", "structures_and_vibrations": "B3LYP-D4 in PySCF, in a C-PCM continuum of water with SMD's radii (but at least 2 Å for metals), then converged the lowest candidates, followed each saddle downhill to both its ends by relaxations in short steps, and gave the vibrations, by differences of its forces. Its basis is def2-SVP on H to F, and def2-TZVP on heavier atoms without the main groups' f functions, with diffuse functions on N, chalcogens and halogens. Every structure, vibration and energy here is from DFT or beyond. ", "energies": "Final energies are single points by PySCF, in the def2-TZVPD basis with density fitting, in SMD's continuum of water at 25 °C, with SMD18's radii for Br and I and at least 2 Å for each metal. Elements past Kr have def2's scalar-relativistic core potentials, and there is no other relativity, no spin–orbit coupling and no counterpoise correction. The second continuum is C-PCM, with 1.2 times the van der Waals radii (1.32 Å for H, and at least 2.4 Å for metals) and no surface tensions. The values in a vacuum are on the same structures. There most ions with two or more negative charges don't bind their last electrons, which only the basis holds in. CCSD(T) is a composite estimate of its basis limit in a vacuum, with ωB97M-V's solvation energy added: Hartree–Fock in quadruple zeta, MP2's correlation extrapolated from triple and quadruple zeta (both by PySCF), and Psi4's DLPNO-CCSD(T) less its local MP2 in triple zeta, with its normal cut-offs, but for a tight one on pairs and looser ones on triples. The bases are jun-cc-pV(n+d)Z for H, B to F and Al to Cl, cc-pwCVnZ for the d block, and aug-cc-pwCVnZ less its highest diffuse shell for the heavier p block, with core potentials from Cu on. The d block's outer cores and the heavier p block's d shells are correlated, and other cores are frozen. On 14 small reactions of ours, the local approximation was 0.014 eV (0.6% of their mean size) from canonical CCSD(T) on average, and at most 0.04 eV (3%), and bound every complex a little too weakly.", "charges_and_bond_orders": "Charges, Wiberg's bond orders (both in intrinsic atomic orbitals) and frontier levels are ωB97M-V's in SMD. Atoms are numbered by their lines in that point's own structure, and angles are in degrees.", "free_energies": "A free energy adds to each method's energy the zero-point and thermal terms of a rigid rotor and harmonic oscillator, with Grimme's free-rotor entropy for soft modes, at 1 mol/L. Each state is the lowest arrangement that was found for it, with no symmetry number or entropy of conformers, so values are for one bond. Changes of conformer and of hydrogen bonds, the moves of protons away from an intermediate's centre or within the reactants' and products' complexes, and a metal's uptake of water are all taken to be fast.", "barriers_and_rates": "The barrier is the largest rise in free energy along the path, from the separate reactants, their complex, or any intermediate that is reached before that rise's top. B3LYP-D4, with estimated thermal terms, judges which minima off the path are so reached. But where such a minimum seemed deep enough to raise the barrier, and its way in lay within about 30 kJ/mol of that top, ωB97M-V at 25 °C settles it for all methods. Every method's barrier is along the path that is lowest by ωB97M-V, which needn't be its own lowest. Rates are Eyring's, with no tunnelling or recrossing. The continuum is that of pure water at 25 °C at every temperature, which is a rough stand-in for a hot or concentrated bath, and its own entropy is counted in the energy. Bringing molecules together costs a gas's entropy here, so a barrier from the separate reactants probably grows too fast with temperature, by roughly 15 kJ/mol in 100 K, and these rates give no reliable activation energy."}, "known_errors": "These calculations missed their check against measurements, in every method. On 31 measured rates of molecules in water, ωB97M-V's barriers are 13 kJ/mol (17%) off on average, which is over a hundredfold in rate. It orders 49 of 53 clearly different pairs of molecules' rates rightly, but its differences are about as far off as the measured ones are large. Against 19 etch rates of Si, Ge and their compounds, each taken as one site's barrier, it's 27 kJ/mol (30%) off, and orders only 16 of 21 clear pairs rightly, so it doesn't predict selectivities. Its 22 activation energies are 30 kJ/mol (51%) too low on average. No molecule tested an oxidation, fluoride's attack on Si, or any bond of Si or Ge but Si–O, and nothing tested HfO₂, ZrO₂, a low-k film or any III–V compound but AlN. For Si–N bonds, ωB97M-V's barriers are 38 kJ/mol (40%) too low on average against six etch rates of silicon nitride, and they wrongly make it faster than silica in dilute HF. Water's own path also runs in such a bath, so a barrier above water's doesn't mean that this etchant slows the step. In our own tests, three new searches in place of the one, with an earlier and less thorough way of following them up, moved 102 barriers by 4 kJ/mol (6%) on average, 13 of them by over 10, and by at most 26. Converging and vibrating the structures again in a triple-zeta basis on every atom moved 21 smaller cases' barriers by 1.2 kJ/mol (1.4%) on average, and by at most 4. The forces leave out the grid's response. Adding it, on a finer grid, moved 34 structures' free energies by 0.3 kJ/mol on average (0.4% of a typical barrier), and by at most 3.", "separate_reactants": {"about": "The zero of every level is the cluster alone at 1 mol/L, and the etchant together with its waters at 1 mol/L, each in the continuum.", "cluster": {"centre": "Si2", "centre's_charge": 1.84, "centre's_neighbours": [{"atoms": "Si2–N5", "group": "N(Si)(Si), which leaves", "length_ang": 1.724, "bond_order": 0.73, "charge": -1.34, "hydrogen_bonds_accepted": 0}, {"atoms": "Si2–N1", "group": "NH₂", "length_ang": 1.697, "bond_order": 0.83, "charge": -1.05, "hydrogen_bonds_accepted": 0, "angle_from_the_leaving_atom": 110}, {"atoms": "Si2–O3", "group": "OH", "length_ang": 1.65, "bond_order": 0.74, "charge": -0.91, "hydrogen_bonds_accepted": 0, "angle_from_the_leaving_atom": 115}, {"atoms": "Si2–O4", "group": "OH", "length_ang": 1.653, "bond_order": 0.73, "charge": -0.9, "hydrogen_bonds_accepted": 0, "angle_from_the_leaving_atom": 102}], "highest_filled_eV": -9.826, "lowest_empty_eV": 0.737}, "etchant_with_its_waters": {"molecules": "H₃PO₄ + 4 H₂O", "highest_filled_eV": -11.133}}, "mechanism": "associative: the centre takes a new group, and the bond breaks afterwards", "lowest_path_found": [{"point": "the reactants' complex", "molecules": "Si₃H₁₁N₂O₂⁺ + H₂PO₄⁻ + 4 H₂O", "free_energy_at_25_C_kJ_per_mol": {"ωB97M-V": -6.9, "PBE0-D3(BJ)": -17.0, "r²SCAN-D4": -18.6, "LC-ωPBE-D3(BJ)": -9.8, "ωB97M-V in C-PCM": -4.8}, "energy_without_thermal_terms_by_ωB97M-V_kJ_per_mol": -84.6, "centre": "Si2", "centre's_charge": 1.86, "centre's_neighbours": [{"atoms": "Si2–N5", "group": "N(Si)(Si), which leaves", "length_ang": 1.701, "bond_order": 0.79, "charge": -1.33, "hydrogen_bonds_accepted": 0}, {"atoms": "Si2–N1", "group": "NH₃", "length_ang": 1.829, "bond_order": 0.55, "charge": -0.81, "hydrogen_bonds_accepted": 0, "angle_from_the_leaving_atom": 109}, {"atoms": "Si2–O3", "group": "OH", "length_ang": 1.618, "bond_order": 0.81, "charge": -0.91, "hydrogen_bonds_accepted": 1, "angle_from_the_leaving_atom": 112}, {"atoms": "Si2–O4", "group": "OH", "length_ang": 1.615, "bond_order": 0.82, "charge": -0.92, "hydrogen_bonds_accepted": 0, "angle_from_the_leaving_atom": 110}], "imaginary_modes_counted_as_real_per_cm": ["13i"]}, {"point": "saddle 1", "what": "Between the two ends of its descents, Si2–O8 forms.", "unstable_mode_per_cm": "108i", "that_mode_mostly_changes": ["Si2–O8"], "free_energy_at_25_C_kJ_per_mol": {"ωB97M-V": 20.1, "PBE0-D3(BJ)": 17.0, "r²SCAN-D4": 14.5, "LC-ωPBE-D3(BJ)": 15.9, "ωB97M-V in C-PCM": 26.5}, "energy_without_thermal_terms_by_ωB97M-V_kJ_per_mol": -58.4, "centre": "Si2", "centre's_charge": 1.84, "centre's_neighbours": [{"atoms": "Si2–N5", "group": "N(Si)(Si), which leaves", "length_ang": 1.709, "bond_order": 0.76, "charge": -1.34, "hydrogen_bonds_accepted": 0}, {"atoms": "Si2–N1", "group": "NH₃", "length_ang": 1.874, "bond_order": 0.51, "charge": -0.77, "hydrogen_bonds_accepted": 0, "angle_from_the_leaving_atom": 102}, {"atoms": "Si2–O3", "group": "OH", "length_ang": 1.619, "bond_order": 0.81, "charge": -0.88, "hydrogen_bonds_accepted": 1, "angle_from_the_leaving_atom": 118}, {"atoms": "Si2–O4", "group": "OH", "length_ang": 1.634, "bond_order": 0.78, "charge": -0.89, "hydrogen_bonds_accepted": 0, "angle_from_the_leaving_atom": 115}, {"atoms": "Si2–O8", "group": "OH₂", "length_ang": 2.449, "bond_order": 0.17, "charge": -0.77, "hydrogen_bonds_accepted": 0, "angle_from_the_leaving_atom": 88}]}, {"point": "intermediate 1", "what": "an adduct", "molecules": "Si₃H₁₃N₂O₃⁺ + H₂PO₄⁻ + 3 H₂O", "free_energy_at_25_C_kJ_per_mol": {"ωB97M-V": 7.0, "PBE0-D3(BJ)": 1.9, "r²SCAN-D4": -1.9, "LC-ωPBE-D3(BJ)": 1.3, "ωB97M-V in C-PCM": 13.6}, "energy_without_thermal_terms_by_ωB97M-V_kJ_per_mol": -75.1, "centre": "Si2", "centre's_charge": 1.81, "centre's_neighbours": [{"atoms": "Si2–N5", "group": "N(Si)(Si), which leaves", "length_ang": 1.742, "bond_order": 0.7, "charge": -1.34, "hydrogen_bonds_accepted": 0}, {"atoms": "Si2–N1", "group": "NH₃", "length_ang": 1.958, "bond_order": 0.44, "charge": -0.76, "hydrogen_bonds_accepted": 0, "angle_from_the_leaving_atom": 94}, {"atoms": "Si2–O3", "group": "OH", "length_ang": 1.645, "bond_order": 0.77, "charge": -0.91, "hydrogen_bonds_accepted": 0, "angle_from_the_leaving_atom": 116}, {"atoms": "Si2–O4", "group": "OH", "length_ang": 1.674, "bond_order": 0.71, "charge": -0.87, "hydrogen_bonds_accepted": 1, "angle_from_the_leaving_atom": 120}, {"atoms": "Si2–O8", "group": "OH₂", "length_ang": 1.871, "bond_order": 0.44, "charge": -0.72, "hydrogen_bonds_accepted": 0, "angle_from_the_leaving_atom": 92}]}, {"point": "saddle 2", "what": "Between the two ends of its descents, H27 moves from O8 to O13.", "unstable_mode_per_cm": "173i", "that_mode_mostly_changes": ["O8–H27", "O13–H27"], "free_energy_at_25_C_kJ_per_mol": {"ωB97M-V": 5.3, "PBE0-D3(BJ)": -0.3, "r²SCAN-D4": -6.0, "LC-ωPBE-D3(BJ)": -0.1, "ωB97M-V in C-PCM": 5.9}, "energy_without_thermal_terms_by_ωB97M-V_kJ_per_mol": -70.5, "note": "By ωB97M-V, with the thermal terms, it lies under a neighbouring minimum, and so is no barrier from that side.", "centre": "Si2", "centre's_charge": 1.8, "centre's_neighbours": [{"atoms": "Si2–N5", "group": "N(Si)(Si), which leaves", "length_ang": 1.757, "bond_order": 0.68, "charge": -1.34, "hydrogen_bonds_accepted": 0}, {"atoms": "Si2–N1", "group": "NH₃", "length_ang": 2.001, "bond_order": 0.41, "charge": -0.75, "hydrogen_bonds_accepted": 0, "angle_from_the_leaving_atom": 91}, {"atoms": "Si2–O3", "group": "OH", "length_ang": 1.658, "bond_order": 0.75, "charge": -0.92, "hydrogen_bonds_accepted": 0, "angle_from_the_leaving_atom": 115}, {"atoms": "Si2–O4", "group": "OH", "length_ang": 1.689, "bond_order": 0.68, "charge": -0.87, "hydrogen_bonds_accepted": 1, "angle_from_the_leaving_atom": 120}, {"atoms": "Si2–O8", "group": "OH", "length_ang": 1.776, "bond_order": 0.54, "charge": -0.83, "hydrogen_bonds_accepted": 1, "angle_from_the_leaving_atom": 96}], "other_changing_bonds": [{"atoms": "O8–H27", "length_ang": 1.326, "bond_order": 0.31}, {"atoms": "O13–H27", "length_ang": 1.112, "bond_order": 0.52}]}, {"point": "intermediate 2", "what": "an adduct", "molecules": "Si₃H₁₂N₂O₃ + H₃PO₄ + 3 H₂O", "free_energy_at_25_C_kJ_per_mol": {"ωB97M-V": 5.7, "PBE0-D3(BJ)": 0.6, "r²SCAN-D4": -4.9, "LC-ωPBE-D3(BJ)": 0.7, "ωB97M-V in C-PCM": 6.0}, "energy_without_thermal_terms_by_ωB97M-V_kJ_per_mol": -71.2, "centre": "Si2", "centre's_charge": 1.8, "centre's_neighbours": [{"atoms": "Si2–N5", "group": "N(Si)(Si), which leaves", "length_ang": 1.759, "bond_order": 0.67, "charge": -1.34, "hydrogen_bonds_accepted": 0}, {"atoms": "Si2–N1", "group": "NH₃", "length_ang": 2.003, "bond_order": 0.41, "charge": -0.75, "hydrogen_bonds_accepted": 0, "angle_from_the_leaving_atom": 91}, {"atoms": "Si2–O3", "group": "OH", "length_ang": 1.659, "bond_order": 0.75, "charge": -0.92, "hydrogen_bonds_accepted": 0, "angle_from_the_leaving_atom": 115}, {"atoms": "Si2–O4", "group": "OH", "length_ang": 1.691, "bond_order": 0.68, "charge": -0.87, "hydrogen_bonds_accepted": 1, "angle_from_the_leaving_atom": 120}, {"atoms": "Si2–O8", "group": "OH", "length_ang": 1.769, "bond_order": 0.55, "charge": -0.84, "hydrogen_bonds_accepted": 1, "angle_from_the_leaving_atom": 96}]}, {"point": "saddle 3", "what": "Between the two ends of its descents, H31 moves from O12 to N5.", "unstable_mode_per_cm": "721i", "that_mode_mostly_changes": ["N5–H31", "O12–H31"], "free_energy_at_25_C_kJ_per_mol": {"ωB97M-V": 10.4, "PBE0-D3(BJ)": 2.2, "r²SCAN-D4": -5.3, "LC-ωPBE-D3(BJ)": 1.7, "ωB97M-V in C-PCM": 10.0}, "energy_without_thermal_terms_by_ωB97M-V_kJ_per_mol": -62.1, "centre": "Si2", "centre's_charge": 1.81, "centre's_neighbours": [{"atoms": "Si2–N5", "group": "N(Si)(Si), which leaves", "length_ang": 1.884, "bond_order": 0.54, "charge": -1.24, "hydrogen_bonds_accepted": 1}, {"atoms": "Si2–N1", "group": "NH₃", "length_ang": 2.029, "bond_order": 0.41, "charge": -0.77, "hydrogen_bonds_accepted": 0, "angle_from_the_leaving_atom": 177}, {"atoms": "Si2–O3", "group": "OH", "length_ang": 1.684, "bond_order": 0.66, "charge": -0.86, "hydrogen_bonds_accepted": 1, "angle_from_the_leaving_atom": 89}, {"atoms": "Si2–O4", "group": "OH", "length_ang": 1.669, "bond_order": 0.71, "charge": -0.9, "hydrogen_bonds_accepted": 0, "angle_from_the_leaving_atom": 91}, {"atoms": "Si2–O14", "group": "OH", "length_ang": 1.647, "bond_order": 0.76, "charge": -0.93, "hydrogen_bonds_accepted": 0, "angle_from_the_leaving_atom": 98}], "other_changing_bonds": [{"atoms": "N5–H31", "length_ang": 1.386, "bond_order": 0.34}, {"atoms": "O12–H31", "length_ang": 1.146, "bond_order": 0.49}]}, {"point": "intermediate 3", "what": "an adduct", "molecules": "Si₃H₁₃N₂O₃⁺ + H₂PO₄⁻ + 3 H₂O", "free_energy_at_25_C_kJ_per_mol": {"ωB97M-V": -8.4, "PBE0-D3(BJ)": -8.5, "r²SCAN-D4": -16.6, "LC-ωPBE-D3(BJ)": -12.9, "ωB97M-V in C-PCM": -3.1}, "energy_without_thermal_terms_by_ωB97M-V_kJ_per_mol": -98.0, "centre": "Si2", "centre's_charge": 1.83, "centre's_neighbours": [{"atoms": "Si2–N5", "group": "NH(Si)(Si), which leaves", "length_ang": 2.016, "bond_order": 0.41, "charge": -1.1, "hydrogen_bonds_accepted": 0}, {"atoms": "Si2–N1", "group": "NH₃", "length_ang": 1.959, "bond_order": 0.45, "charge": -0.76, "hydrogen_bonds_accepted": 0, "angle_from_the_leaving_atom": 178}, {"atoms": "Si2–O3", "group": "OH", "length_ang": 1.657, "bond_order": 0.73, "charge": -0.89, "hydrogen_bonds_accepted": 0, "angle_from_the_leaving_atom": 86}, {"atoms": "Si2–O4", "group": "OH", "length_ang": 1.646, "bond_order": 0.72, "charge": -0.93, "hydrogen_bonds_accepted": 0, "angle_from_the_leaving_atom": 91}, {"atoms": "Si2–O15", "group": "OH", "length_ang": 1.65, "bond_order": 0.74, "charge": -0.89, "hydrogen_bonds_accepted": 1, "angle_from_the_leaving_atom": 93}]}, {"point": "saddle 4", "what": "Between the two ends of its descents, Si2–N5 breaks.", "unstable_mode_per_cm": "201i", "that_mode_mostly_changes": ["Si2–N5"], "free_energy_at_25_C_kJ_per_mol": {"ωB97M-V": -0.7, "PBE0-D3(BJ)": 1.3, "r²SCAN-D4": -9.0, "LC-ωPBE-D3(BJ)": 0.5, "ωB97M-V in C-PCM": 0.0}, "energy_without_thermal_terms_by_ωB97M-V_kJ_per_mol": -85.8, "centre": "Si2", "centre's_charge": 1.87, "centre's_neighbours": [{"atoms": "Si2–N5", "group": "NH(Si)(Si), which leaves", "length_ang": 2.398, "bond_order": 0.21, "charge": -1.14, "hydrogen_bonds_accepted": 0}, {"atoms": "Si2–N1", "group": "NH₃", "length_ang": 1.893, "bond_order": 0.5, "charge": -0.77, "hydrogen_bonds_accepted": 0, "angle_from_the_leaving_atom": 179}, {"atoms": "Si2–O3", "group": "OH", "length_ang": 1.638, "bond_order": 0.76, "charge": -0.89, "hydrogen_bonds_accepted": 0, "angle_from_the_leaving_atom": 82}, {"atoms": "Si2–O4", "group": "OH", "length_ang": 1.625, "bond_order": 0.77, "charge": -0.92, "hydrogen_bonds_accepted": 0, "angle_from_the_leaving_atom": 83}, {"atoms": "Si2–O15", "group": "OH", "length_ang": 1.628, "bond_order": 0.78, "charge": -0.89, "hydrogen_bonds_accepted": 1, "angle_from_the_leaving_atom": 87}]}, {"point": "the products' complex", "molecules": "SiH₆NO₃⁺ + H₂PO₄⁻ + Si₂H₇N + 3 H₂O", "free_energy_at_25_C_kJ_per_mol": {"ωB97M-V": -28.9, "PBE0-D3(BJ)": -42.0, "r²SCAN-D4": -44.1, "LC-ωPBE-D3(BJ)": -34.7, "ωB97M-V in C-PCM": -26.3}, "energy_without_thermal_terms_by_ωB97M-V_kJ_per_mol": -97.6, "centre": "Si2", "centre's_charge": 1.94, "centre's_neighbours": [{"atoms": "Si2–N5", "group": "NH(Si)(Si), which leaves", "length_ang": 3.987, "bond_order": 0, "charge": -1.19, "hydrogen_bonds_accepted": 1}, {"atoms": "Si2–N1", "group": "NH₃", "length_ang": 1.823, "bond_order": 0.54, "charge": -0.81, "hydrogen_bonds_accepted": 0}, {"atoms": "Si2–O3", "group": "OH", "length_ang": 1.606, "bond_order": 0.83, "charge": -0.93, "hydrogen_bonds_accepted": 0}, {"atoms": "Si2–O4", "group": "OH", "length_ang": 1.625, "bond_order": 0.78, "charge": -0.9, "hydrogen_bonds_accepted": 0}, {"atoms": "Si2–O14", "group": "OH", "length_ang": 1.608, "bond_order": 0.82, "charge": -0.94, "hydrogen_bonds_accepted": 0}]}], "barrier": {"at_25_C_kJ_per_mol": {"ωB97M-V": 27.0, "PBE0-D3(BJ)": 34.0, "r²SCAN-D4": 33.2, "LC-ωPBE-D3(BJ)": 25.6, "ωB97M-V in C-PCM": 31.4}, "range_over_the_methods_kJ_per_mol": 8.4, "that_range_as_percent_of_ωB97M-V's_barrier": 31, "by_ωB97M-V_it_runs": "from the reactants' complex to saddle 1", "its_parts_by_ωB97M-V_kJ_per_mol": {"energy_in_a_vacuum": 102.6, "the_continuum": -76.4, "zero_point_energy": 0.0, "thermal_enthalpy": 0.4, "minus_T_times_entropy": 0.3}, "the_same_rise_by_the_structures'_B3LYP-D4_kJ_per_mol": 38.6}, "rates": [{"celsius": 25, "barrier_by_ωB97M-V_kJ_per_mol": 27.0, "log10_of_the_rate_per_second_with_1_mol_per_L_of_etchant": {"ωB97M-V": 8.1, "PBE0-D3(BJ)": 6.8, "r²SCAN-D4": 7.0, "LC-ωPBE-D3(BJ)": 8.3, "ωB97M-V in C-PCM": 7.3}, "log10_of_the_dilute_rate_constant_from_the_separate_reactants_by_ωB97M-V_L_per_mol_s": 9.3}, {"celsius": 80, "barrier_by_ωB97M-V_kJ_per_mol": 32.1, "log10_of_the_rate_per_second_with_1_mol_per_L_of_etchant": {"ωB97M-V": 8.1, "PBE0-D3(BJ)": 7.8, "r²SCAN-D4": 7.9, "LC-ωPBE-D3(BJ)": 8.7, "ωB97M-V in C-PCM": 7.2}}, {"celsius": 160, "barrier_by_ωB97M-V_kJ_per_mol": 49.7, "log10_of_the_rate_per_second_with_1_mol_per_L_of_etchant": {"ωB97M-V": 7.0, "PBE0-D3(BJ)": 7.3, "r²SCAN-D4": 7.6, "LC-ωPBE-D3(BJ)": 7.5, "ωB97M-V in C-PCM": 6.2}}], "net_reaction": {"about": "That bond's reaction with the neutral reagent, between separate molecules in the continuum with no explicit water, each at 1 mol/L but for water, which is pure. Against eight measured equilibria, ωB97M-V's net reactions are 28 kJ/mol (109%) too favourable for the four in which HF replaces a borate's OH, and 6 (47%) off on average for the rest.", "smiles": "N[Si](O)(O)N([SiH3])[SiH3] + O >> N[Si](O)(O)O + [SiH3]N[SiH3]", "free_energy_at_25_C_kJ_per_mol": {"ωB97M-V": -40.0, "PBE0-D3(BJ)": -37.6, "r²SCAN-D4": -43.7, "LC-ωPBE-D3(BJ)": -34.6, "CCSD(T)": -39.9, "ωB97M-V in C-PCM": -42.3}, "energy_without_thermal_terms_by_ωB97M-V_kJ_per_mol": -19.4}, "other_saddles_or_held_points": {"about": "These are the structures' own B3LYP-D4 energies, with no thermal terms, above the reactants' complex. None is on the paths above.", "list": [{"between": ["the products' complex", "intermediate 2"], "is_a_saddle": true, "energy_kJ_per_mol": 53.3, "changing_bonds_ang": ["Si–N 1.93", "N–H 1.36", "O–H 1.17"]}]}, "starts_in_the_search": 10804, "series": ["Si–N(SiH₃)₂, with NH₂ or OH on the centre, in which what changes is the number of OH groups on the centre", "Si(NH₂)(OH)₂–N(SiH₃)₂ with each etchant"], "structures_ang": {"the separate cluster": ["N -1.350 0.827 1.599", "Si -0.063 -0.157 1.097", "O -0.504 -1.651 1.643", "O 1.455 0.200 1.646", "N 0.132 -0.035 -0.611", "Si -1.292 -0.124 -1.620", "Si 1.706 0.233 -1.321", "H -1.839 0.652 2.474", "H -1.383 1.812 1.344", "H 0.151 -2.362 1.593", "H 1.636 0.141 2.595", "H -2.321 -0.958 -0.956", "H -0.936 -0.737 -2.922", "H -1.872 1.218 -1.885", "H 1.525 0.271 -2.794", "H 2.655 -0.857 -0.986", "H 2.299 1.524 -0.896"], "the reactants' complex": ["N 1.093 -0.747 -0.611", "Si 0.113 -1.255 0.847", "O -1.114 -0.201 0.898", "O 1.140 -1.193 2.092", "N -0.441 -2.848 0.626", "Si -2.036 -3.083 -0.073", "Si 0.559 -4.201 1.128", "O -0.765 2.009 2.830", "O 0.386 3.776 -1.567", "P 0.201 2.709 -0.413", "O -0.153 3.674 0.801", "O 1.486 1.958 -0.143", "O -0.981 1.800 -0.715", "O 1.965 1.294 2.484", "O -0.503 0.225 -2.864", "O 0.706 2.514 -3.862", "H 0.547 -0.742 -1.495", "H 1.142 1.643 2.880", "H -1.133 0.584 0.251", "H -1.437 2.217 3.497", "H -2.151 -4.504 -0.470", "H -2.195 -2.213 -1.263", "H -3.110 -2.764 0.898", "H 1.977 -3.889 0.832", "H 0.421 -4.473 2.580", "H 0.139 -5.402 0.372", "H -1.074 1.199 2.376", "H 0.264 1.652 -3.667", "H 0.519 3.352 -2.474", "H 1.922 -1.334 -0.762", "H 1.414 0.249 -0.489", "H 1.908 1.608 1.548", "H 0.200 2.902 -4.593", "H -1.283 -0.169 -3.282", "H -0.845 0.788 -2.124", "H 1.531 -0.292 2.312", "H -0.413 3.156 1.614"], "saddle 1": ["N 1.381 -0.488 2.880", "Si 1.158 -0.916 1.069", "O 1.250 0.613 0.546", "O 2.433 -1.938 1.049", "N -0.376 -1.668 1.065", "Si -0.487 -3.417 1.106", "Si -1.857 -0.731 1.024", "O 1.325 -1.449 -1.315", "O -1.147 0.375 -3.284", "P -0.411 1.491 -2.607", "O -0.051 2.654 -3.668", "O -1.408 2.158 -1.568", "O 0.916 1.178 -1.953", "O -0.983 -2.224 -2.575", "O 0.793 2.956 1.921", "O -0.491 4.159 -0.156", "H 2.283 -0.030 3.065", "H 0.657 0.151 3.230", "H 1.088 0.870 -0.418", "H 2.654 -2.285 0.170", "H 0.005 -3.951 2.400", "H -1.918 -3.767 0.942", "H 0.300 -4.029 0.011", "H -2.838 -1.333 1.958", "H -2.454 -0.710 -0.332", "H -1.552 0.652 1.452", "H 1.311 -0.569 -1.755", "H 0.505 -1.878 -1.662", "H 0.168 4.674 -0.647", "H -0.807 2.930 -4.214", "H -1.028 2.931 -1.037", "H -1.103 -1.271 -2.832", "H -1.770 -2.443 -2.055", "H 0.132 2.760 2.603", "H 0.971 2.090 1.488", "H 1.349 -1.321 3.481", "H 0.000 3.777 0.619"], "intermediate 1": ["N 0.129 0.181 2.872", "Si 0.499 0.064 0.953", "O -0.918 -0.759 0.811", "O 0.611 1.732 1.020", "N 1.924 -0.915 1.168", "Si 1.756 -2.591 1.608", "Si 3.495 -0.330 0.692", "O 0.779 0.188 -0.893", "O -2.801 0.253 -2.750", "P -2.332 1.537 -2.128", "O -2.992 2.794 -2.901", "O -3.008 1.677 -0.704", "O -0.839 1.755 -2.050", "O -1.804 -1.884 -1.520", "O -1.808 3.095 1.142", "O 0.792 -2.046 -2.249", "H -0.034 -0.733 3.304", "H 0.903 0.618 3.382", "H -1.206 -1.130 -0.059", "H 0.956 2.170 0.226", "H 1.146 -3.400 0.521", "H 3.113 -3.124 1.883", "H 0.909 -2.739 2.818", "H 3.962 -0.950 -0.576", "H 4.494 -0.650 1.742", "H 3.434 1.138 0.509", "H 0.114 0.789 -1.404", "H 0.874 -0.678 -1.404", "H -0.169 -2.186 -2.060", "H -2.701 2.875 -3.824", "H -2.540 2.274 -0.038", "H -2.233 -1.133 -2.022", "H -2.480 -2.570 -1.416", "H -0.913 2.687 1.182", "H -1.656 4.023 0.903", "H -0.706 0.744 3.067", "H 1.250 -2.777 -1.805"], "saddle 2": ["N 0.147 0.161 2.894", "Si 0.488 0.063 0.926", "O -0.928 -0.796 0.869", "O 0.573 1.743 1.075", "N 1.933 -0.905 1.179", "Si 1.791 -2.563 1.674", "Si 3.456 -0.330 0.568", "O 0.700 0.229 -0.830", "O -2.617 0.289 -2.868", "P -2.245 1.554 -2.173", "O -2.809 2.845 -2.924", "O -2.945 1.637 -0.775", "O -0.727 1.805 -2.020", "O -1.847 -1.900 -1.497", "O -1.884 2.986 1.141", "O 0.772 -2.125 -2.214", "H -0.002 -0.756 3.323", "H 0.928 0.600 3.389", "H -1.235 -1.139 -0.002", "H 0.894 2.191 0.278", "H 1.167 -3.417 0.629", "H 3.154 -3.088 1.940", "H 0.970 -2.690 2.905", "H 3.788 -0.882 -0.773", "H 4.548 -0.728 1.492", "H 3.425 1.148 0.469", "H -0.094 1.053 -1.500", "H 0.815 -0.616 -1.331", "H -0.188 -2.236 -2.013", "H -2.539 2.922 -3.856", "H -2.519 2.224 -0.055", "H -2.205 -1.153 -2.044", "H -2.558 -2.554 -1.425", "H -0.973 2.611 1.208", "H -1.762 3.930 0.952", "H -0.687 0.718 3.105", "H 1.214 -2.831 -1.718"], "intermediate 2": ["N 0.142 0.165 2.890", "Si 0.489 0.062 0.919", "O -0.930 -0.795 0.865", "O 0.575 1.744 1.071", "N 1.933 -0.908 1.184", "Si 1.788 -2.562 1.690", "Si 3.453 -0.338 0.561", "O 0.706 0.229 -0.829", "O -2.613 0.294 -2.862", "P -2.252 1.561 -2.166", "O -2.818 2.850 -2.916", "O -2.943 1.639 -0.766", "O -0.731 1.825 -2.019", "O -1.836 -1.904 -1.506", "O -1.879 2.978 1.147", "O 0.787 -2.135 -2.219", "H -0.008 -0.750 3.321", "H 0.922 0.606 3.385", "H -1.231 -1.141 -0.006", "H 0.892 2.189 0.270", "H 1.164 -3.422 0.650", "H 3.148 -3.088 1.963", "H 0.963 -2.679 2.919", "H 3.771 -0.881 -0.787", "H 4.550 -0.751 1.472", "H 3.432 1.141 0.473", "H -0.113 1.083 -1.518", "H 0.823 -0.615 -1.329", "H -0.174 -2.241 -2.019", "H -2.560 2.921 -3.852", "H -2.514 2.224 -0.043", "H -2.195 -1.155 -2.048", "H -2.546 -2.559 -1.439", "H -0.966 2.606 1.209", "H -1.763 3.922 0.957", "H -0.692 0.723 3.096", "H 1.226 -2.838 -1.717"], "saddle 3": ["N 2.050 2.949 -1.367", "Si 0.529 1.642 -1.058", "O 1.120 0.725 -2.341", "O -0.550 2.889 -1.316", "N -0.894 0.421 -0.881", "Si -2.162 0.902 0.257", "Si -1.529 -0.145 -2.439", "O -1.786 -2.870 3.479", "O 0.345 -3.207 2.051", "P 0.758 -1.951 1.208", "O 2.198 -2.352 0.718", "O -0.157 -1.845 -0.033", "O 0.748 -0.679 2.013", "O 1.209 1.440 0.429", "O -1.105 -0.294 3.963", "O 2.758 -1.428 -1.639", "H 2.046 3.408 -2.284", "H 2.957 2.481 -1.275", "H 1.715 1.133 -2.986", "H -0.220 3.792 -1.417", "H -2.788 -0.325 0.807", "H -3.216 1.702 -0.411", "H -1.576 1.682 1.367", "H -0.759 -1.299 -2.945", "H -1.583 0.931 -3.451", "H -2.922 -0.603 -2.183", "H -1.725 0.400 3.694", "H -2.587 -2.928 2.935", "H -0.510 -3.100 2.600", "H 2.048 3.697 -0.666", "H -0.443 -0.793 -0.386", "H 0.952 0.694 1.024", "H -1.689 -1.908 3.706", "H -0.433 -0.341 3.237", "H 2.129 -0.713 -1.894", "H 2.432 -1.991 -0.207", "H 2.641 -2.120 -2.309"], "intermediate 3": ["N 0.814 2.907 -0.594", "Si -0.138 1.524 0.416", "O -0.889 2.651 1.371", "O 1.299 0.903 0.926", "N -1.156 0.157 1.492", "Si -0.369 -0.160 3.089", "Si -2.915 0.522 1.646", "O 0.906 -0.025 -2.965", "O 1.209 -4.006 -0.127", "P 0.797 -2.484 -0.425", "O -0.574 -2.312 0.172", "O 1.867 -1.540 0.070", "O 0.737 -2.456 -2.013", "O 3.329 0.026 -1.641", "O -0.792 1.029 -1.015", "O -2.434 -1.079 -1.328", "H 1.433 3.472 -0.004", "H 4.019 -0.483 -2.093", "H -0.757 3.595 1.201", "H 1.813 0.138 -2.614", "H 0.745 -1.104 2.898", "H 0.061 1.115 3.689", "H -1.405 -0.785 3.947", "H -3.383 1.273 0.468", "H -3.096 1.302 2.888", "H -3.627 -0.770 1.758", "H 0.311 0.454 -2.345", "H -2.431 -1.320 -2.267", "H 2.108 -4.237 -0.417", "H 1.412 2.475 -1.305", "H 0.195 3.558 -1.091", "H 2.902 -0.612 -1.019", "H -1.033 -0.746 0.977", "H 0.772 -1.525 -2.417", "H -1.443 0.282 -1.097", "H 1.518 -0.032 0.659", "H -1.806 -1.707 -0.890"], "saddle 4": ["N 1.163 2.627 -0.658", "Si 0.038 1.512 0.378", "O -0.697 2.661 1.285", "O 1.237 0.712 1.129", "N -1.363 0.050 1.663", "Si -0.589 -0.200 3.237", "Si -3.046 0.583 1.656", "O 0.684 -0.078 -3.156", "O 1.447 -3.976 -0.229", "P 0.920 -2.487 -0.522", "O -0.428 -2.396 0.135", "O 1.960 -1.476 -0.090", "O 0.794 -2.485 -2.107", "O 2.945 0.509 -1.719", "O -0.707 0.923 -0.945", "O -2.390 -1.115 -1.136", "H 1.712 3.282 -0.089", "H 3.889 0.449 -1.923", "H -0.571 3.594 1.057", "H 1.587 0.200 -2.879", "H 0.473 -1.218 3.108", "H -0.066 1.075 3.769", "H -1.607 -0.705 4.198", "H -3.367 1.331 0.424", "H -3.218 1.461 2.837", "H -3.963 -0.576 1.781", "H 0.113 0.368 -2.494", "H -2.492 -1.330 -2.076", "H 2.356 -4.142 -0.533", "H 1.852 2.032 -1.157", "H 0.668 3.183 -1.364", "H 2.732 -0.270 -1.148", "H -1.207 -0.811 1.115", "H 0.730 -1.567 -2.531", "H -1.394 0.199 -0.965", "H 1.526 -0.162 0.730", "H -1.721 -1.757 -0.782"], "the products' complex": ["N -0.018 1.607 -0.310", "Si 1.559 1.147 -1.100", "O 2.740 1.563 -0.095", "O 1.749 2.097 -2.405", "N -2.235 0.161 -1.824", "Si -3.662 0.498 -0.891", "Si -2.036 0.327 -3.540", "O 1.196 0.442 3.663", "O -2.149 -2.149 1.477", "P -0.674 -1.617 1.152", "O 0.246 -2.639 1.941", "O -0.502 -1.763 -0.338", "O -0.491 -0.217 1.689", "O 1.401 -0.411 -1.466", "O 3.296 0.150 2.050", "O 2.759 -2.413 1.284", "H -0.061 2.595 -0.029", "H -0.198 1.013 0.546", "H 2.962 1.030 0.725", "H 1.216 1.931 -3.197", "H -4.544 -0.688 -0.730", "H -4.418 1.566 -1.588", "H -3.275 0.963 0.464", "H -2.955 1.392 -4.007", "H -2.330 -0.927 -4.283", "H -0.635 0.712 -3.852", "H 2.578 0.314 2.728", "H 0.998 1.357 3.912", "H -2.455 -1.966 2.382", "H -0.830 1.420 -0.931", "H -1.650 -0.582 -1.405", "H 0.684 -0.981 -1.038", "H 0.519 0.204 2.975", "H 4.139 0.352 2.485", "H 3.031 -1.496 1.539", "H 1.230 -2.562 1.702", "H 2.814 -2.432 0.315"]}, "run_times": ["search by a learned potential (OrbMol-v2) plus a model of solvation (37 atoms): 1,167 s on 32 vCPUs (AMD EPYC).", "convergence of saddles, with the descents to their ends, by B3LYP-D4 in C-PCM water, in PySCF, 5 runs (37 atoms): 618 to 1,538 s each on 16 vCPUs (AMD EPYC, Intel Xeon).", "relaxation of the lowest candidates by B3LYP-D4 in C-PCM water, in PySCF, 6 runs (37 atoms): 125 to 1,540 s each on 16 vCPUs (AMD EPYC, Intel Xeon).", "vibrations by B3LYP-D4 in C-PCM water, in PySCF, 18 runs (37 atoms): 763 to 1,695 s each on 32 vCPUs (AMD EPYC, Intel Xeon).", "search by a learned potential (OrbMol-v2) plus a model of solvation, 2 runs (17 to 20 atoms): 276 to 636 s each on 16 vCPUs (AMD EPYC, Intel Xeon).", "relaxation of the lowest candidates by B3LYP-D4 in C-PCM water, in PySCF, 2 runs (17 to 20 atoms): 175 to 182 s each on 8 vCPUs (AMD EPYC).", "vibrations by B3LYP-D4 in C-PCM water, in PySCF, 2 runs (17 to 20 atoms): 204 to 343 s each on 16 vCPUs (AMD EPYC).", "search by a learned potential (OrbMol-v2) plus a model of solvation, 3 runs (3 to 10 atoms): 10 to 237 s each on 4 vCPUs (AMD EPYC).", "relaxation of the lowest candidates by B3LYP-D4 in C-PCM water, in PySCF, 3 runs (3 to 10 atoms): 17 to 100 s each on 4 vCPUs (AMD EPYC).", "vibrations by B3LYP-D4 in C-PCM water, in PySCF, 3 runs (3 to 10 atoms): 7 to 106 s each on 4 vCPUs (AMD EPYC).", "def2-TZVPD single points in PySCF, in four functionals in SMD water, and in ωB97M-V also in C-PCM and a vacuum, 9 runs (37 atoms): 1,198 to 1,638 s each on 8 vCPUs (AMD EPYC, Intel Xeon).", "def2-TZVPD single points in PySCF, in four functionals in SMD water, and in ωB97M-V also in C-PCM and a vacuum, 5 runs (3 to 20 atoms): 18 to 464 s each on 4 vCPUs (AMD EPYC, Intel Xeon)."]}